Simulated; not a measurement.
{"formula": "NaLiZn2Br6", "space_group": "C2/c", "property": "orbital make-up of the electronic states", "method": {"name": "r²SCAN+rVV10, with Löwdin's projections of the states", "program": "our DFT code", "known_error": "In our tests on 61 crystals, our DFT code and VASP agreed within 0.05 eV on a centre and 1 point on a share nine times in ten, but another choice of orbitals often changes a share by 10 to 60% of itself, and typically moves a centre by 0.1 eV, or by 0.3 for an early metal's d and 0.7 for a metal's p."}, "notes": ["Our DFT code projects the states on free atoms' orbitals, made orthogonal by Löwdin's method, and our own script averages over energy, so counts and shares are approximate.", "A shell's centre is the mean energy of the middle 80% of its filled states, over all its element's atoms, and its marks are the means around their 10% and 90% points. Its count includes its share of the bonds, so a formally empty shell has one too.", "In our tests against measurement (in arXiv:1505.05245 and arXiv:2007.11150), r²SCAN put the d states of Zn and Cd 1.6 to 3.2 eV too high.", "Energies are from the valence-band top, and states are counted down to −17 eV. A shell may have gaps between its marks, so its centre is a mean and needn't be a level. Weight in a distant band can pull a mark far out, and the centre too.", "The shares of the highest filled and the lowest empty state are means over any states that are degenerate with them. Those within 0.3 eV can differ, since a flatter band nearby can outweigh that state.", "These states are calculated without spin–orbit coupling, which would split Br 4p.", "The remaining notes are on the crystal's structure and ground state.", "The gap of a halide in r²SCAN+rVV10 is typically 25 to 35% too narrow, by our tests."], "caution": "Some of these results are doubtful; see the notes after them.", "structure": {"cell": {"a": 13.03, "b": 12.209, "c": 6.861, "beta": 101.01}, "sites": [["Na", "4e", 0, 0.0948, 0.25], ["Li", "4e", 0, 0.7372, 0.25], ["Zn", "8f", 0.1914, 0.4126, 0.2873], ["Br", "8f", 0.1211, 0.0917, 0.6444], ["Br", "8f", 0.1228, 0.2574, 0.1017], ["Br", "8f", 0.1315, 0.4192, 0.6066]], "relaxed_in": "r²SCAN+rVV10", "starting_structure": "a calculated one from the Alexandria database"}, "values": {"filled_shells": {"Zn 3d": {"electrons_per_atom": 10.0, "centre_eV": -5.7, "lower_mark_eV": -5.9, "upper_mark_eV": -5.1}, "Br 4p": {"electrons_per_atom": 5.7, "centre_eV": -1.59, "lower_mark_eV": -3.7, "upper_mark_eV": -0.5}}, "shares_within_0.3_eV_of_the_valence_band_top_percent": {"Br 4p": 98, "Zn 3d": 2, "the rest": 1}, "shares_within_0.3_eV_of_the_conduction_band_bottom_percent": {"Br 4p": 15, "the rest": 85}, "shares_of_the_highest_filled_state_percent": {"Br 4p": 98, "Zn 3d": 2, "the rest": 1}, "shares_of_the_lowest_empty_state_percent": {"Br 4p": 12, "the rest": 88}}, "ground_state": {"method": "r²SCAN+rVV10", "program": "our DFT code", "energy_above_hull_meV_per_atom": 22, "magnetic_order": "none"}, "notes_on_the_results": {"notes": ["The rest of the states lies in shells that aren't named, such as most elements' outer s, or in no orbital, as between the atoms. At the conduction-band bottom it is so large that the named shells are a poor description. Most metals' empty p shells aren't projected on, so their neighbours' counts and shares take in part of that weight.", "The remaining notes are on the crystal's structure and ground state.", "The crystal's relaxation moved far from the starting structure."]}, "run_times": {"this_property": ["Our DFT code, r²SCAN+rVV10 single point with density of states (20 atoms, 36 k-points, 441-point k-mesh for the density of states): 42 s on 16 vCPUs (AMD EPYC)."]}}